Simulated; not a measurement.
{"formula": "C12H12Br4O2", "space_group": "C2/c", "property": "spin–orbit splittings at the band edges", "method": {"name": "r²SCAN with spin–orbit coupling", "program": "dft", "known_error": "In our tests on 11 semiconductors with no atom heavier than tellurium, r²SCAN's split-off energies were typically 5% under the measured ones (in Carrier and Wei, arXiv:cond-mat/0403409), while its gaps are usually too narrow, and its spin splittings have had only one test against measurement (Sakano et al., arXiv:1205.3005)."}, "notes": ["The bands, and so the gap, were made self-consistent with spin–orbit coupling, with no atom moved.", "The crystal has an inversion, which with time reversal keeps every level twofold, so no band's spins are split.", "Coordinates of k are in the reciprocal axes of the conventional cell.", "The remaining notes are on the crystal's structure and ground state.", "In a crystal of molecules, the gap in r²SCAN+rVV10 was typically 35 to 45% narrower than by G₀W₀ in our tests."], "structure": {"cell": {"a": 17.263, "b": 12.45, "c": 7.271, "beta": 115.03}, "sites": [["C", "8f", 0.0428, 0.0484, 0.268], ["C", "8f", 0.0431, 0.1474, 0.7675], ["C", "8f", 0.048, 0.3505, 0.807], ["C", "8f", 0.0842, 0.0487, 0.7845], ["C", "8f", 0.0923, 0.2493, 0.7813], ["C", "8f", 0.1783, 0.3198, 0.6299], ["H", "8f", 0.0754, 0.4218, 0.7717], ["H", "8f", 0.0762, 0.1239, 0.2838], ["H", "8f", 0.1546, 0.2433, 0.9128], ["H", "8f", 0.1675, 0.4047, 0.6507], ["H", "8f", 0.189, 0.3114, 0.4934], ["H", "8f", 0.2355, 0.2925, 0.7613], ["O", "8f", 0.1063, 0.2559, 0.6027], ["Br", "8f", 0.0769, 0.3673, 0.1011], ["Br", "8f", 0.2009, 0.0452, 0.8292]], "relaxed_in": "r²SCAN+rVV10", "starting_structure": "a measured one from the Crystallography Open Database"}, "values": {"r²SCAN_gap_without_the_coupling_eV": 3.54, "r²SCAN_gap_with_the_coupling_eV": 3.53, "valence_top_at": "zone-boundary point k = (1, 0, 0)", "conduction_bottom_at": "near k = (0.42, 0, −0.54)", "valence_spin_splitting_meV": 0, "valence_spin_splitting_coefficient_α_eV_Å": 0, "conduction_spin_splitting_meV": 0, "conduction_spin_splitting_coefficient_α_eV_Å": 0}, "ground_state": {"method": "r²SCAN+rVV10", "program": "dft", "energy_above_hull_meV_per_atom": 233, "magnetic_order": "none"}, "notes_on_the_results": {"notes": ["Without the coupling, neither edge is a threefold level that lies clear of the other bands, so no split-off energy is given.", "The remaining notes are on the crystal's structure and ground state.", "Its volume ends 5% smaller than in the measured structure from which it began. The calculation leaves out thermal and zero-point expansion."]}, "run_times": {"this_property": ["r²SCAN single point, 2 runs (60 atoms): 7 s (18 k-points) and 21 s (72 k-points) on 16 vCPUs.", "r²SCAN single point with band energies, 2 runs (60 atoms, 18 k-points): 31 s (bands at 31 k-points) and 35 s (bands at 59 k-points) on 16 vCPUs.", "r²SCAN+SOC single point with band energies (60 atoms, 18 k-points, with a search for the band edges over many further k-points): 32 s on 16 vCPUs (AMD EPYC).", "Together these used 34 vCPU-minutes."]}}